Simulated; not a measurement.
{"material": "amorphous As₂₈Ga₁₂Ge₁₁Se₄₉", "nominal_atomic_percent": {"As": 28.0, "Ga": 12.0, "Ge": 11.0, "Se": 49.0}, "how_its_cells_were_made": "A learned potential (a NEP) cooled 6 melts of about 100 atoms (starting temperature 1200 K) at 0.7 K/ps, under 0.3 GPa, and another, PET-MAD, annealed them. VASP, in r²SCAN+rVV10 without spin, then relaxed each glass's atoms and volume at 0 K. The melts were cooled under a load, which was chosen to bring six trial glasses near their measured densities. So fast a quench leaves more disorder than a real glass has, and the composition may really crystallise or unmix.", "cell": "Number 1 of 6. One cell's values scatter about the glass's.", "atoms_in_the_cell": {"As": 28, "Ga": 12, "Ge": 11, "Se": 49}, "structure": {"method": "A learned potential's quench, last relaxed in r²SCAN+rVV10 by our DFT code.", "cubic_cell_side_angstrom": 13.978, "positions_angstrom": {"As": [[7.47, 3.7, 11.84], [8.45, 3.87, 9.55], [3.26, 6.66, 9.2], [5.72, 11.38, 11.52], [11.63, 6.85, 2.17], [12.36, 2.28, 3.79], [7.56, 12.52, 6.29], [12.97, 9.95, 13.93], [4.39, 9.21, 11.72], [7.18, 1.22, 11.84], [9.96, 12.77, 5.57], [13.07, 6.0, 0.3], [6.58, 4.72, 8.14], [5.48, 9.82, 2.16], [2.95, 4.7, 6.14], [12.81, 5.78, 4.0], [3.95, 6.84, 6.83], [10.73, 12.26, 12.16], [9.5, 7.17, 5.68], [0.86, 9.32, 10.22], [6.07, 10.8, 9.1], [0.44, 7.15, 8.88], [9.77, 10.46, 10.55], [13.87, 3.73, 0.73], [3.22, 9.17, 9.44], [0.21, 3.93, 3.17], [13.06, 11.59, 12.07], [13.74, 7.87, 3.08]], "Ga": [[8.79, 1.69, 2.8], [4.38, 12.1, 5.89], [9.71, 5.14, 12.28], [5.21, 4.7, 11.63], [3.35, 11.97, 13.83], [5.5, 2.47, 1.4], [5.09, 6.37, 0.95], [13.68, 13.69, 13.24], [12.24, 9.1, 6.65], [5.66, 1.59, 4.99], [6.95, 4.81, 3.83], [9.92, 8.56, 13.15]], "Ge": [[1.09, 11.4, 4.6], [11.66, 2.69, 0.41], [13.65, 7.5, 12.17], [0.29, 11.21, 1.7], [11.95, 1.77, 6.86], [4.53, 4.82, 4.24], [7.11, 10.21, 5.38], [4.72, 1.18, 12.08], [0.01, 10.99, 8.56], [5.46, 2.58, 8.71], [13.25, 0.59, 9.99]], "Se": [[8.05, 9.45, 11.82], [4.05, 2.5, 3.38], [2.37, 13.21, 5.29], [3.71, 12.99, 11.52], [5.72, 6.31, 9.77], [7.71, 10.22, 3.08], [3.85, 2.89, 10.47], [8.37, 11.81, 8.98], [6.24, 8.42, 0.36], [1.83, 6.81, 5.76], [0.78, 13.23, 8.62], [2.12, 10.15, 2.85], [10.91, 8.91, 4.68], [6.71, 4.57, 1.32], [3.63, 1.88, 0.01], [13.65, 0.98, 5.5], [9.41, 6.0, 10.08], [1.06, 6.98, 1.24], [11.68, 10.96, 8.13], [10.17, 3.55, 2.04], [6.1, 13.26, 4.43], [0.73, 9.85, 6.44], [5.37, 12.01, 1.1], [3.7, 5.75, 13.06], [11.38, 8.34, 11.24], [11.25, 3.37, 12.16], [4.76, 9.82, 5.44], [0.55, 1.39, 11.8], [1.48, 13.2, 0.91], [12.3, 7.03, 7.79], [11.77, 0.34, 0.6], [7.94, 8.54, 6.89], [7.79, 2.74, 4.87], [9.29, 6.51, 0.14], [8.4, 6.67, 3.62], [2.61, 9.79, 13.22], [10.01, 13.69, 3.4], [4.2, 1.79, 6.89], [13.03, 11.97, 3.57], [6.96, 0.9, 9.45], [13.86, 5.62, 10.63], [11.0, 13.9, 10.44], [7.25, 0.9, 1.17], [3.79, 6.65, 2.94], [11.24, 3.59, 5.53], [4.66, 12.52, 8.26], [9.97, 0.52, 7.27], [10.73, 10.25, 0.74], [12.82, 2.64, 8.87]]}}, "density": {"method": "The volume that VASP's r²SCAN+rVV10 gave after the learned potential's quench.", "known_error": "It was about 4% under the measured density in 32 chalcogenide glasses and films.", "g_per_cm3": 4.62}, "thermal_conductivity": {"method": "Calculated by the harmonic theory of Allen and Feldman, in r²SCAN+rVV10 without spin, by our plane-wave PAW DFT code. That relaxed the cell's atoms again at its volume, to 0.003 eV/Å, and found its force constants by perturbation theory, at 420 eV and Γ. They were interpolated to 4×4×4 wavevectors. The long-ranged forces of the Born charges are left out in this cell, where the filled and empty levels at that k-point, which may be a defect's, lie within 0.5 eV, and the levels there are smeared by 0.05 eV. A mode's diffusivity sums its couplings to the others by the heat flux, and we gave that sum's delta function a Gaussian's standard deviation of 0.42 meV, which is four spacings of the lower half of the modes. The modes have Bose–Einstein statistics, and the structure is frozen at every temperature. Anharmonicity, the long free paths of sound waves, any electrons' heat and a film's interfaces are left out.", "known_error": "It usually reads low, and it failed its check on changes. For about 35 chalcogenide glasses and films at room temperature, it gave a median of about 0.75 of the measured value, and 0.6 to 1.15 for eight in ten. Most bulk selenides read about 0.7, as did Ge₂Sb₂Te₅, the best-measured film, while one laboratory's films and two Te-rich glasses mostly read high. It followed the changes among bulk Ge–Ga–Se glasses, but among like tellurides it did worse than assuming none. Other temperatures are unchecked, and many such glasses soften or crystallise below 600 K.", "at_300_k_w_per_m_k": 0.184, "along_x_y_and_z_at_300_k_w_per_m_k": [0.153, 0.174, 0.224], "by_temperature_w_per_m_k": {"100 K": 0.163, "150 K": 0.174, "200 K": 0.18, "250 K": 0.182, "300 K": 0.184, "400 K": 0.185, "500 K": 0.186, "600 K": 0.186}}, "run_times": ["r²SCAN+rVV10 relaxation, perturbation theory and Allen–Feldman sums in our DFT code (100 atoms): 3,153 s on 16 vCPUs (AMD EPYC)."]}